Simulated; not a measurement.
{"formula": "Rb2PbSnO4", "space_group": "Pmn2_1", "property": "effective masses", "method": {"name": "r²SCAN without spin–orbit coupling or phonons, as the bare bands' conductivity masses, averaged over each edge's carriers at 300 K", "program": "The DFT code and BoltzTraP2 26.3.1", "known_error": "Without spin–orbit coupling, masses in compounds of Tl, Pb, Bi, Po or At can be far off, and in our tests on two lead chalcogenides were about four times the measured ones or more."}, "notes": ["A carrier's mass is the harmonic mean over directions.", "The distance to the next band is the least at one k-point, among the states within 0.1 eV of the edge.", "Spin–orbit coupling on its heavy atoms can change the masses markedly.", "Coordinates of k are in the reciprocal axes of the conventional cell.", "The remaining notes are on the crystal's structure and ground state.", "The gap in r²SCAN is typically 20 to 30% too narrow, by our tests.", "With spin–orbit coupling a gap in r²SCAN is usually too narrow, so it needn't be nearer the real one than the gap without."], "values": {"electron_mass_mₑ": 0.77, "electron_masses_by_direction_mₑ": {"along a": 0.47, "along c": 1.0, "along b": 1.4}, "electron_density_of_states_mass_mₑ": 1.3, "effective_density_of_conduction_states_at_300_K_per_cm3": 3.7e+19, "conduction_bottom_at": "near k = (0.47, 0.5, 0)", "distance_to_the_next_conduction_band_eV": 0.0, "hole_mass_mₑ": 1.0, "hole_masses_by_direction_mₑ": {"along a": 0.35, "along b": 31, "along c": 36}, "hole_density_of_states_mass_mₑ": 8.9, "effective_density_of_valence_states_at_300_K_per_cm3": 6.7e+20, "valence_top_at": "near k = (0.47, 0.5, 0)", "distance_to_the_next_valence_band_eV": 0.0}, "structure": {"cell": {"a": 8.334, "b": 7.097, "c": 5.911}, "sites": [["Rb", "4b", 0.2413, 0.1784, 0], ["Pb", "2a", 0, 0.704, 0.004], ["Sn", "2a", 0, 0.3614, 0.5242], ["O", "2a", 0, 0.4271, 0.8524], ["O", "2a", 0, 0.6028, 0.3557], ["O", "4b", 0.1992, 0.2211, 0.4802]], "relaxed_in": "r²SCAN", "starting_structure": "a calculated one from the Alexandria database"}, "ground_state": {"method": "r²SCAN", "program": "dft", "energy_above_hull_meV_per_atom": 77, "magnetic_order": "none"}, "notes_on_the_results": {"notes": ["Two bands meet at the valence top, to within 5 meV."]}, "run_times": {"this_property": ["r²SCAN single point with band energies, 6 runs (16 atoms, 36 k-points): from 13 s (bands at 39 k-points) to 41 s (bands at 216 k-points) on 16 vCPUs, summing to 2.9 min.", "r²SCAN single point with band energies (16 atoms, 36 k-points, bands at 1 k-point): 20 s on 4 vCPUs (Intel Xeon).", "BoltzTraP2, band interpolation and Boltzmann transport (16 atoms, 4 bands, 723 irreducible k-points): 22 s on 4 vCPUs (AMD EPYC).", "Together these used 49 vCPU-minutes."]}}